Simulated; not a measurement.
{"formula": "Ti4Pd5", "space_group": "P6_3/mcm", "property": "relaxed structure and formation energy", "method": {"name": "r²SCAN", "program": "dft", "known_error": "On alloys and other crystals with few anions or none in our tests, it missed measured formation enthalpies by 0.05 eV per atom and volumes by 1.5% on average. Its competing phases and elements may have used any of our builds. Put on one zero, their energies agreed within 0.13 meV per atom in nine of ten, but about one magnetic run in fifty ended in another state."}, "notes": ["A learned potential took the relaxation's first steps, and DFT finished it. No distortion of lower symmetry was looked for, except any that an order of spins or orbitals brings, so the crystal may be unstable against one.", "The hull is built from a list of measured and predicted phases of these elements, in the same method. Most of those were relaxed by a learned potential and then loosely by DFT, which in a few left the potential's cell as it was.", "In our tests the cohesive energies of 22 transition metals missed by 0.4 eV per atom on average, and a compound carries its elements' errors in proportion.", "The states at the Fermi level are averaged over about 0.1 eV.", "A label such as Ti1 counts that element's sites, in the structure's order.", "The formation energy is relative to ω-Ti (lower in r²SCAN than its usual form) and fcc Pd (ferromagnetic in r²SCAN, unlike the real metal; the moments lower that metal by about 10 meV per Pd atom).", "Our list of phases has no other structure of this formula, so none was compared.", "r²SCAN can give a metal moments that are too large, or that the real one lacks, and can choose the wrong order."], "values": {"formation_energy_eV_per_atom": -0.521, "energy_above_hull_meV_per_atom": 68, "cohesive_energy_eV_per_atom": 4.88, "band_gap_eV": 0.0, "states_at_fermi_level_per_eV_per_atom": 0.84, "unenhanced_sommerfeld_coefficient_mJ_per_K2_per_mol_of_atoms": 1.99, "density_g_per_cm3": 8.59, "volume_Å3_per_atom": 15.54, "magnetic_order": "antiferromagnetic", "kind_of_order_is_decided_in_this_method": true, "net_moment_μB_per_formula_unit": 0.0, "dimensions_of_bonding": 3, "is_polar": false, "nearest_neighbours_Å": {"Ti–Pd": 2.57, "Pd–Pd": 2.71, "Ti–Ti": 2.71}, "neighbours": {"Ti1": "8 Ti (2 at 2.71 and 6 at 2.98 Å) and 6 Pd at 2.84 Å", "Ti2": "9 Pd at 2.57 to 2.87 Å and 2 Ti at 2.98 Å", "Pd1": "8 Pd (2 at 2.71 and 6 at 2.94 Å) and 6 Ti at 2.87 Å", "Pd2": "7 Ti at 2.57 to 2.84 Å and 4 Pd at 2.94 Å"}, "lowest_mixture_of_other_formulas": [{"formula": "Ti2Pd3", "space_group": "Cmcm", "share_of_atoms": 0.833, "formation_energy_eV_per_atom": -0.616, "structure_is_from": "the Materials Project"}, {"formula": "Ti2Pd", "space_group": "I4/mmm", "share_of_atoms": 0.167, "formation_energy_eV_per_atom": -0.453, "structure_is_from": "the Materials Project"}], "energy_above_that_mixture_meV_per_atom": 68}, "structure": {"cell": {"a": 7.716, "c": 5.425}, "sites": [["Ti", "2b", 0, 0, 0], ["Ti", "6g", 0.344, 0, 0.25], ["Pd", "4d", "1/3", "2/3", 0], ["Pd", "6g", 0.6766, 0, 0.25]], "relaxed_in": "r²SCAN", "before_relaxation": {"source": "a calculated one from the Alexandria database", "space_group": "P6_3/mcm", "cell": {"a": 7.758, "c": 5.47}, "sites": [["Ti", "2b", 0, 0, 0], ["Ti", "6g", 0.348, 0, 0.25], ["Pd", "4d", "1/3", "2/3", 0], ["Pd", "6g", 0.6814, 0, 0.25]]}}, "run_times": {"relaxation_and_ground_state": ["The learned potential PET-MAD, first guess at the structure, which DFT may not use (18 atoms): 16 s on 4 vCPUs (Intel Xeon).", "r²SCAN single point, 10 runs: from 10 s (18 atoms, 175 k-points, light settings) to 9.2 min (36 atoms, 100 k-points, spin-polarised, light settings) on 4 vCPUs, summing to 17 min.", "r²SCAN single point, 4 runs (36 atoms, spin-polarised): from 5 s (126 k-points, light settings) to 5 s (216 k-points) on one H100 GPU, summing to 21 s.", "r²SCAN single point (18 atoms, 441 k-points, spin-polarised): 14 s on 16 vCPUs (AMD EPYC 9R45).", "r²SCAN relaxation (18 atoms, 175 k-points, spin-polarised, 6 steps): 19 s on 16 vCPUs (AMD EPYC).", "r²SCAN relaxation (36 atoms, 216 k-points, spin-polarised, 4 steps): 8 s on one H100 GPU.", "r²SCAN single point with band energies (36 atoms, 216 k-points, bands at 110 k-points, spin-polarised): 8 s on one H100 GPU.", "Together these used 76 vCPU-minutes and 36 s of an H100."]}}